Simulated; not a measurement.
{"formula": "AlB12C2", "space_group": "Cm", "property": "electric field gradients and quadrupole couplings", "method": {"name": "r²SCAN", "program": "dft", "known_error": "In our tests on 74 crystals, none a known magnet or with a U, 83 quadrupole couplings lay typically 10% from the measured ones, but small ones can be far off, and in four salts with nearly degenerate d orbitals Fe's Mössbauer splittings were mostly 1.6 to 3 times too large."}, "notes": ["The gradients are for atoms at rest. Vzz is the tensor's principal value of largest size. A coupling is the size of eQVzz/h, for the isotope's tabulated quadrupole moment Q (Stone, IAEA, INDC(NDS)-0833, 2021). A site's number counts its element's sites in the structure's order.", "The gradients are those of the magnetic state, whose order, uneven filling of the orbitals or slight distortion can give a site a gradient or an asymmetry that the structure's symmetry forbids. Where it makes a site's atoms differ, the largest is given. An NQR line leaves out the hyperfine field of that order, which would split it.", "The remaining notes are on the crystal's structure and ground state.", "r²SCAN can choose the wrong magnetic order, or give one to a crystal that really has none."], "caution": "Some of these results are doubtful; see the notes after them.", "structure": {"cell": {"a": 9.069, "b": 5.619, "c": 5.238, "beta": 120.59}, "sites": [["Al", "2a", 0, 0, 0], ["B", "2a", 0.2217, 0, 0.9607], ["B", "2a", 0.4064, 0, 0.6266], ["B", "2a", 0.4152, 0, 0.9626], ["B", "2a", 0.6026, 0, 0.6141], ["B", "4b", 0.0729, 0.3374, 0.2889], ["B", "4b", 0.2487, 0.1628, 0.3082], ["B", "4b", 0.3444, 0.2561, 0.0981], ["B", "4b", 0.47, 0.2593, 0.4977], ["C", "2a", 0.0351, 0, 0.6713], ["C", "2a", 0.7712, 0, 0.9207]], "relaxed_in": "r²SCAN", "starting_structure": "a guess, made by putting other elements into another crystal's structure, and relaxing or resizing it with learned potentials"}, "values": {"sites": {"Al": {"Vzz_1e21_V_per_m2": 4.81, "asymmetry": 0.34, "Vzz_axis": "along b", "isotope": "27Al", "quadrupole_coupling_size_MHz": 17.1, "highest_NQR_line_MHz": 5.0}, "B1": {"Vzz_1e21_V_per_m2": -1.0, "asymmetry": 0.81, "isotope": "11B", "quadrupole_coupling_size_MHz": 0.98, "highest_NQR_line_MHz": 0.541}, "B2": {"Vzz_1e21_V_per_m2": -1.2, "asymmetry": 0.08, "isotope": "11B", "quadrupole_coupling_size_MHz": 1.18, "highest_NQR_line_MHz": 0.59}, "B3": {"Vzz_1e21_V_per_m2": -1.46, "asymmetry": 0.45, "isotope": "11B", "quadrupole_coupling_size_MHz": 1.43, "highest_NQR_line_MHz": 0.741}, "B4": {"Vzz_1e21_V_per_m2": -0.95, "asymmetry": 0.47, "isotope": "11B", "quadrupole_coupling_size_MHz": 0.93, "highest_NQR_line_MHz": 0.482}, "B5": {"Vzz_1e21_V_per_m2": -0.65, "asymmetry": 0.6, "isotope": "11B", "quadrupole_coupling_size_MHz": 0.637, "highest_NQR_line_MHz": 0.337}, "B6": {"Vzz_1e21_V_per_m2": -0.72, "asymmetry": 0.46, "isotope": "11B", "quadrupole_coupling_size_MHz": 0.706, "highest_NQR_line_MHz": 0.365}, "B7": {"Vzz_1e21_V_per_m2": -0.64, "asymmetry": 0.77, "isotope": "11B", "quadrupole_coupling_size_MHz": 0.627, "highest_NQR_line_MHz": 0.343}, "B8": {"Vzz_1e21_V_per_m2": -1.14, "asymmetry": 0.26, "isotope": "11B", "quadrupole_coupling_size_MHz": 1.12, "highest_NQR_line_MHz": 0.566}, "C1": {"Vzz_1e21_V_per_m2": -0.64, "asymmetry": 0.33}, "C2": {"Vzz_1e21_V_per_m2": 1.64, "asymmetry": 0.55}}}, "ground_state": {"method": "r²SCAN", "program": "dft", "energy_above_hull_meV_per_atom": 0, "magnetic_order": "antiferromagnetic"}, "notes_on_the_results": {"notes": ["By Löwdin's projections, Al's p orbital along the axis of Vzz holds 0.35 electrons, and the two across it 0.45 each on average. These counts move charge from anions to cations, so they compare only between sites with like neighbours, and to about 0.03 electron. In our tests an imbalance of under 0.2 electron followed the gradient poorly.", "Where the asymmetry is near 1, Vzz's sign and axis say little.", "The remaining notes are on the crystal's structure and ground state.", "In r²SCAN, a gap as narrow as this crystal's is often half the real one, or less."]}, "run_times": {"this_property": ["r²SCAN single point with electric field gradients (30 atoms, 192 k-points, spin-polarised): 38 s on 16 vCPUs (AMD EPYC).", "r²SCAN single point (30 atoms, 192 k-points, spin-polarised): 47 s on 16 vCPUs (AMD EPYC).", "Together these used 23 vCPU-minutes."]}}